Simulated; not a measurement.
{"formula": "Pd5ZnAl4", "space_group": "P4/mmm", "property": "orbital make-up of the electronic states", "method": {"name": "r²SCAN, with Löwdin's projections of the states", "program": "our DFT code", "known_error": "In our tests on 61 crystals, our DFT code and VASP agreed within 0.05 eV on a centre and 1 point on a share nine times in ten, but another choice of orbitals often changes a share by 10 to 60% of itself, and typically moves a centre by 0.1 eV, or by 0.3 for an early metal's d and 0.7 for a metal's p."}, "notes": ["Our DFT code projects the states on free atoms' orbitals, made orthogonal by Löwdin's method, and our own script averages over energy, so counts and shares are approximate.", "A shell's centre is the mean energy of the middle 80% of its filled states, over all its element's atoms, and its marks are the means around their 10% and 90% points. Its count includes its share of the bonds, so a formally empty shell has one too.", "In our tests against measurement (in arXiv:1505.05245 and arXiv:2007.11150), r²SCAN put the d states of Zn and Cd 1.6 to 3.2 eV too high.", "Energies are from the Fermi level, and states are counted down to −12 eV, or −17 for Zn 3d and Al 3p. A shell may have gaps between its marks, so its centre is a mean and needn't be a level. Weight in a distant band can pull a mark far out, and the centre too.", "Densities of states are of both spins, and are converged to about 5%, except beside narrow peaks and in dips. Those at the Fermi level are averaged over about 0.1 eV, so beside a steep edge they take in its tail.", "The rest of the states lies in shells that aren't named, such as most elements' outer s, or in no orbital, as between the atoms. Most metals' empty p shells aren't projected on, so their neighbours' counts and shares take in part of that weight."], "values": {"filled_shells": {"Pd 4d": {"electrons_per_atom": 9.4, "centre_eV": -3.98, "lower_mark_eV": -6.0, "upper_mark_eV": -2.2}, "Zn 3d": {"electrons_per_atom": 10.0, "centre_eV": -7.59, "lower_mark_eV": -7.9, "upper_mark_eV": -6.7}, "Al 3p": {"electrons_per_atom": 2.2, "centre_eV": -4.31, "lower_mark_eV": -8.0, "upper_mark_eV": -0.7}}, "states_at_the_fermi_level_per_eV_per_atom": 0.31, "mean_states_per_eV_per_atom_in_ranges_from_the_fermi_level": {"−1.5 to 0 eV": 0.35, "−0.3 to 0 eV": 0.35, "0 to 0.3 eV": 0.3, "0 to 1.5 eV": 0.24}, "shares_at_the_fermi_level_percent": {"Al 3p": 39, "Pd 4d": 33, "the rest": 27}, "states_at_the_fermi_level_per_eV_per_atom_of_its_element": {"Pd 4d": 0.2, "Zn 3d": 0.007, "Al 3p": 0.3}}, "structure": {"cell": {"a": 3.046, "c": 15.249}, "sites": [["Pd", "1a", 0, 0, 0], ["Pd", "2g", 0, 0, 0.2004], ["Pd", "2g", 0, 0, 0.3973], ["Zn", "1d", 0.5, 0.5, 0.5], ["Al", "2h", 0.5, 0.5, 0.1004], ["Al", "2h", 0.5, 0.5, 0.3017]], "relaxed_in": "r²SCAN", "starting_structure": "a calculated one from the Alexandria database"}, "ground_state": {"method": "r²SCAN", "program": "our DFT code", "energy_above_hull_meV_per_atom": 22, "magnetic_order": "none"}, "notes_on_the_results": {"notes": ["Within 1.5 eV of the Fermi level the density of states, per eV and atom and averaged over about 0.1 eV, is highest (0.53) at −0.95 eV. It stays above half of that from −1.18 to +0.58 eV. Within 1.5 eV of the Fermi level it is lowest (0.16) at the lower end of that range."]}, "run_times": {"this_property": ["Our DFT code, r²SCAN single point with density of states (10 atoms, 432 k-points, 2,420-point k-mesh for the density of states): 20 s on 16 vCPUs (AMD EPYC)."]}}